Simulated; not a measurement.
{"material": "amorphous SiO₂/largely crystalline HfO₂ with an oxide layer of 75% Pb and 25% Sc", "family": "dipole layers between amorphous silica and largely crystalline hafnia", "design": {"dopant": "Sc", "codopant": "Pb", "share": 75}, "added_cations_1e14_per_cm2": {"Pb": 5.44, "Sc": 1.81}, "method": "Learned potentials made this structure. NEP89 quenched the two films, and PET-MAD relaxed them, and then, with every mass set to 25 u, melted the middle of the stack at 5000 K, held it at 3200 K for 4.5 ps, cooled it to 1400 K in 9 ps and then to 100 K, and relaxed it. r²SCAN at 500 eV (PAW, Γ point, dipole correction) then relaxed it for up to 12 steps, towards 0.12 eV/Å. Atoms tagged 0 stayed where the potentials put them, and those tagged 2 moved as one body. The undoped stacks' and crystalline oxides' values were calculated beforehand in the DFT code, with the same PAW files. A threshold shift is the vacuum step of a blank, which is the same stack with a layer of HfO₂, less this stack's.", "check_against_measurements": "This method missed its check: for six elements, differences between mean shifts were 0.32 V off, where 0.25 was allowed and predicting no change gives 0.44. That supports a large change's direction, and not its size. The other quantities are unchecked. No measured shift was compared for Pb. Measured with Sc alone, in other stacks: −0.05 V for a whole film of its oxide, with fixed charge taken out (Adachi et al., ECS Transactions 11(4), 157, 2007).", "limits": "There is no silicon channel, gate metal or fixed charge, and the layer was put at the interface by hand. The potentials have no explicit long-range electrostatics. PET-MAD's energies favour large dipoles more than r²SCAN's do, so it probably exaggerates differences between layers. The slab's free faces can set its gap. The melt's height is fixed by an assumed volume for each oxide, which the added thickness mostly repeats.", "note": "This is one small glass. Its step scatters from glass to glass by 0.6 to 1.2 V, depending on the layer, so only the mean of many is a prediction. A state's shares are as the DFT code divides it among the atoms, and another division would give other shares.", "zero_of_the_shifts": "The blank only adds HfO₂ to HfO₂, which should shift nothing, yet its vacuum step lies 0.26 ± 0.05 V from that of the stack with no layer, for an unknown cause. So the zero of these shifts is unsure by about that much, and those from the blank were mostly more negative than the measured ones.", "threshold_shift_of_all_cells_V": {"mean": -0.781, "standard_error": 0.069, "cells": 127, "mean_from_the_stack_with_no_layer": -0.507}, "r2SCAN": {"vacuum_step_hafnia_less_silica_eV": -0.73, "slab_gap_eV": 3.46, "highest_filled_state_shares": {"O": 0.78, "Si": 0.02, "Hf": 0.01, "Pb": 0.18, "Sc": 0.01}, "lowest_empty_state_shares": {"O": 0.41, "Si": 0.02, "Hf": 0.04, "Pb": 0.52, "Sc": 0.02}, "threshold_shift_V": -1.131, "largest_force_left_eV_per_angstrom": 0.114, "dopants": {"Pb": {"effective_coordination_number": 3.26, "oxygen_bond_angstrom": 2.337, "share_of_its_oxygens_on_Si": 0.63, "share_of_its_oxygens_on_Hf": 0.37}, "Sc": {"effective_coordination_number": 4.79, "oxygen_bond_angstrom": 2.07, "share_of_its_oxygens_on_Si": 0.5, "share_of_its_oxygens_on_Hf": 0.4}}, "Si_O_Si_bridges": 43, "oxygens_on_one_Si": 10, "O_O_bonds": 0}, "structure_from_the_learned_potentials": {"cell_angstrom": [10.5, 10.5, 29.0], "elements": "O O O O Si O Si O O O O O Si O O Si Si Si O Si Si O O O Si O Si O O Si O O O Si O O O O O Si Si O O Si O O O O O Si Si O O O O O O Si Si O Si O O O Si Si O O Si O O Si O Hf Hf O O O O O O O O O O O O Hf O O Hf Hf O O O Hf Hf O O Hf O Hf Hf O Hf Hf Hf Hf O O Hf O Hf O O O O O O O O O O Hf O O O O Hf Hf Hf Hf O O O O Hf O Hf O O Hf O O Pb O O O Pb O O O O O Pb Sc Pb Pb Pb Sc O", "tags": "01001111001000010100011011110001001000001110110010001011111100011010110121211222221112211222122211121112112111222212111121112122211212222221211111111111111111111", "positions_angstrom": [[7.958, 3.794, 7.447], [6.178, 8.524, 9.829], [5.118, 6.359, 5.147], [9.864, 5.05, 5.896], [2.921, 9.703, 9.35], [0.348, 2.978, 9.146], [3.179, 3.786, 11.276], [2.308, 0.606, 9.964], [9.252, 0.925, 7.598], [0.346, 1.408, 5.466], [4.237, 2.61, 11.638], [6.62, 9.999, 7.461], [1.799, 3.466, 8.41], [5.679, 4.941, 7.236], [5.818, 0.955, 5.288], [2.567, 9.081, 12.221], [1.825, 1.175, 6.143], [6.008, 8.629, 11.456], [1.164, 7.209, 6.354], [4.845, 2.131, 5.839], [5.746, 4.946, 5.603], [6.455, 3.939, 9.534], [5.655, 9.219, 15.291], [1.703, 10.051, 6.149], [0.917, 0.442, 10.816], [5.007, 7.558, 12.131], [8.527, 6.943, 11.994], [7.54, 5.66, 11.65], [5.318, 7.782, 7.477], [0.31, 5.913, 6.928], [3.46, 8.271, 5.802], [1.869, 3.69, 12.217], [8.858, 8.914, 8.628], [5.643, 9.071, 8.41], [3.108, 8.832, 10.703], [2.117, 8.838, 8.227], [7.311, 4.863, 5.138], [4.976, 3.59, 5.087], [1.847, 2.175, 7.431], [2.095, 8.552, 6.629], [8.949, 7.307, 9.113], [10.302, 0.594, 16.614], [5.847, 10.18, 11.85], [9.296, 1.217, 5.969], [1.163, 9.94, 12.083], [2.855, 3.726, 9.603], [4.357, 10.012, 8.728], [9.771, 6.56, 7.953], [7.729, 6.196, 9.193], [6.4, 3.652, 7.92], [5.002, 7.804, 5.877], [8.697, 2.614, 5.393], [9.475, 7.28, 10.664], [8.28, 0.032, 5.42], [8.603, 1.249, 9.856], [3.443, 9.955, 13.26], [3.762, 5.324, 11.571], [9.203, 10.495, 8.902], [6.696, 10.428, 15.218], [2.468, 7.538, 12.771], [6.719, 10.214, 5.824], [3.318, 1.574, 5.565], [5.481, 2.404, 7.349], [0.077, 1.732, 11.346], [9.696, 2.525, 10.146], [8.514, 4.124, 5.951], [0.06, 10.172, 9.705], [6.064, 8.851, 5.199], [7.614, 4.896, 10.202], [7.514, 8.269, 12.056], [1.253, 4.799, 7.66], [3.851, 6.516, 12.655], [6.324, 2.442, 22.09], [8.825, 9.355, 19.79], [7.789, 2.439, 23.482], [8.201, 9.855, 14.869], [10.203, 4.176, 20.263], [1.071, 5.942, 22.093], [1.072, 9.446, 22.089], [1.074, 2.445, 22.099], [9.047, 9.455, 21.892], [3.835, 7.696, 23.848], [7.534, 2.666, 18.207], [10.183, 2.71, 18.163], [1.581, 4.162, 16.06], [6.641, 4.187, 23.912], [3.798, 9.456, 21.893], [0.99, 0.682, 18.448], [5.048, 5.957, 18.27], [3.834, 4.194, 23.859], [5.211, 7.69, 22.383], [7.794, 5.939, 23.481], [7.676, 4.206, 20.201], [1.396, 7.695, 23.901], [9.05, 2.443, 21.9], [5.205, 0.692, 22.382], [6.29, 4.264, 18.772], [5.004, 2.542, 18.308], [6.404, 1.037, 14.025], [10.455, 0.695, 22.384], [4.945, 0.743, 20.208], [6.352, 7.636, 18.656], [3.596, 9.463, 19.707], [6.647, 7.69, 23.908], [3.577, 5.994, 19.708], [6.186, 0.832, 18.502], [7.794, 9.444, 23.478], [3.52, 2.42, 19.746], [10.235, 0.805, 20.143], [10.287, 9.374, 18.438], [2.544, 5.942, 23.478], [6.321, 9.441, 22.093], [2.542, 2.443, 23.487], [9.081, 4.194, 23.855], [2.467, 4.23, 19.75], [1.39, 0.692, 23.911], [2.442, 0.66, 19.995], [7.517, 5.891, 18.266], [2.451, 7.724, 19.924], [10.328, 5.839, 18.255], [9.081, 0.691, 23.857], [10.227, 7.606, 20.183], [4.939, 4.232, 20.271], [8.958, 5.879, 19.783], [6.638, 0.692, 23.907], [7.826, 8.932, 17.925], [3.832, 0.695, 23.855], [1.393, 4.196, 23.913], [10.459, 7.695, 22.38], [8.93, 2.536, 19.796], [1.009, 7.63, 18.413], [10.458, 4.192, 22.387], [7.666, 7.671, 20.153], [9.048, 5.945, 21.896], [9.086, 7.696, 23.849], [3.801, 5.94, 21.896], [2.542, 9.447, 23.477], [3.798, 2.447, 21.901], [5.206, 4.188, 22.387], [7.724, 0.616, 19.754], [6.322, 5.938, 22.096], [1.192, 4.239, 18.112], [4.969, 7.686, 20.219], [3.59, 2.304, 14.393], [3.66, 8.546, 15.33], [9.337, 6.845, 13.341], [6.844, 0.778, 16.582], [2.262, 9.491, 18.061], [3.866, 4.163, 15.696], [5.184, 9.46, 18.332], [4.006, 6.122, 14.212], [8.83, 3.825, 10.514], [0.282, 7.882, 16.33], [2.216, 2.316, 18.109], [8.911, 2.314, 16.308], [9.384, 9.313, 16.525], [0.587, 6.394, 14.651], [1.434, 2.514, 14.01], [8.057, 0.121, 12.602], [4.62, 1.219, 12.976], [2.342, 6.074, 17.988]]}, "structure_after_r2SCAN": {"cell_angstrom": [10.5, 10.5, 29.0], "elements": "O O O O Si O Si O O O O O Si O O Si Si Si O Si Si O O O Si O Si O O Si O O O Si O O O O O Si Si O O Si O O O O O Si Si O O O O O O Si Si O Si O O O Si Si O O Si O O Si O Hf Hf O O O O O O O O O O O O Hf O O Hf Hf O O O Hf Hf O O Hf O Hf Hf O Hf Hf Hf Hf O O Hf O Hf O O O O O O O O O O Hf O O O O Hf Hf Hf Hf O O O O Hf O Hf O O Hf O O Pb O O O Pb O O O O O Pb Sc Pb Pb Pb Sc O", "tags": "01001111001000010100011011110001001000001110110010001011111100011010110121211222221112211222122211121112112111222212111121112122211212222221211111111111111111111", "positions_angstrom": [[7.958, 3.794, 7.447], [6.204, 8.495, 9.801], [5.118, 6.359, 5.147], [9.864, 5.05, 5.896], [2.925, 9.696, 9.352], [0.373, 2.986, 9.162], [3.266, 3.808, 11.17], [2.312, 0.593, 9.976], [9.252, 0.925, 7.598], [0.346, 1.408, 5.466], [4.329, 2.64, 11.529], [6.62, 9.999, 7.461], [1.799, 3.466, 8.41], [5.679, 4.941, 7.236], [5.818, 0.955, 5.288], [2.599, 9.062, 12.204], [1.825, 1.175, 6.143], [6.028, 8.604, 11.429], [1.164, 7.209, 6.354], [4.845, 2.131, 5.839], [5.746, 4.946, 5.603], [6.466, 3.924, 9.532], [5.848, 9.457, 15.134], [1.703, 10.051, 6.149], [0.927, 0.416, 10.828], [5.028, 7.552, 12.113], [8.541, 6.924, 11.994], [7.54, 5.645, 11.644], [5.318, 7.782, 7.477], [0.31, 5.913, 6.928], [3.46, 8.271, 5.802], [1.954, 3.725, 12.097], [8.858, 8.914, 8.628], [5.643, 9.071, 8.41], [3.117, 8.802, 10.679], [2.117, 8.838, 8.227], [7.311, 4.863, 5.138], [4.976, 3.59, 5.087], [1.847, 2.175, 7.431], [2.095, 8.552, 6.629], [8.946, 7.302, 9.112], [10.687, 0.779, 16.161], [5.848, 10.159, 11.762], [9.296, 1.217, 5.969], [1.165, 9.882, 12.066], [2.924, 3.718, 9.515], [4.357, 10.012, 8.728], [9.771, 6.56, 7.953], [7.73, 6.184, 9.182], [6.4, 3.652, 7.92], [5.002, 7.804, 5.877], [8.697, 2.614, 5.393], [9.48, 7.264, 10.653], [8.28, 0.032, 5.42], [8.624, 1.27, 9.831], [3.472, 9.99, 13.191], [3.825, 5.361, 11.391], [9.213, 10.494, 8.896], [6.967, 10.575, 14.964], [2.512, 7.511, 12.733], [6.719, 10.214, 5.824], [3.318, 1.574, 5.565], [5.481, 2.404, 7.349], [0.095, 1.72, 11.345], [9.72, 2.529, 10.151], [8.514, 4.124, 5.951], [0.062, 10.169, 9.705], [6.064, 8.851, 5.199], [7.621, 4.889, 10.197], [7.524, 8.244, 12.036], [1.253, 4.799, 7.66], [3.885, 6.473, 12.562], [6.744, 2.679, 21.677], [9.255, 9.58, 19.379], [8.209, 2.677, 23.069], [8.439, 9.945, 14.566], [10.64, 4.401, 19.793], [1.491, 6.18, 21.68], [1.492, 9.684, 21.676], [1.494, 2.683, 21.686], [9.467, 9.693, 21.479], [4.255, 7.933, 23.435], [7.908, 2.901, 17.824], [10.55, 2.826, 17.768], [1.77, 4.279, 15.792], [7.062, 4.425, 23.499], [4.218, 9.694, 21.48], [1.374, 0.925, 18.024], [5.431, 6.208, 17.863], [4.254, 4.431, 23.446], [5.631, 7.928, 21.97], [8.214, 6.176, 23.068], [8.089, 4.449, 19.786], [1.817, 7.932, 23.488], [9.47, 2.68, 21.487], [5.625, 0.93, 21.969], [6.684, 4.513, 18.365], [5.386, 2.775, 17.931], [6.622, 1.158, 13.764], [10.876, 0.933, 21.971], [5.338, 0.985, 19.826], [6.754, 7.877, 18.249], [4.014, 9.694, 19.3], [7.067, 7.928, 23.495], [3.981, 6.224, 19.309], [6.581, 1.097, 18.154], [8.214, 9.681, 23.065], [3.911, 2.648, 19.361], [10.647, 1.025, 19.74], [10.731, 9.607, 18.03], [2.964, 6.18, 23.065], [6.741, 9.679, 21.68], [2.962, 2.681, 23.074], [9.501, 4.432, 23.442], [2.872, 4.454, 19.422], [1.81, 0.93, 23.498], [2.834, 0.859, 19.557], [7.904, 6.135, 17.863], [2.858, 7.978, 19.484], [10.67, 6.098, 17.833], [9.501, 0.929, 23.444], [10.634, 7.841, 19.771], [5.354, 4.485, 19.862], [9.328, 6.13, 19.375], [7.058, 0.93, 23.494], [8.276, 9.126, 17.528], [4.252, 0.933, 23.442], [1.813, 4.434, 23.5], [10.879, 7.933, 21.967], [9.311, 2.743, 19.395], [1.395, 7.833, 18.004], [10.878, 4.429, 21.974], [8.068, 7.91, 19.754], [9.468, 6.182, 21.483], [9.506, 7.934, 23.436], [4.221, 6.178, 21.483], [2.963, 9.684, 23.064], [4.219, 2.685, 21.488], [5.626, 4.426, 21.974], [8.144, 0.845, 19.363], [6.742, 6.176, 21.683], [1.498, 4.447, 17.869], [5.376, 7.918, 19.813], [3.728, 2.254, 14.28], [3.804, 8.824, 15.372], [9.379, 6.804, 13.315], [7.279, 0.987, 16.26], [2.735, 9.727, 17.556], [4.093, 4.167, 15.511], [5.619, 9.713, 17.971], [4.026, 5.94, 14.053], [8.848, 3.828, 10.508], [0.742, 8.095, 15.944], [2.599, 2.573, 17.75], [9.239, 2.493, 15.886], [9.79, 9.491, 16.109], [0.819, 6.368, 14.435], [1.581, 2.569, 13.929], [8.159, 0.127, 12.317], [4.737, 1.229, 12.844], [2.698, 6.239, 17.635]]}, "run_times": ["melt and quench of 2 cells with the learned potential PET-MAD, 64 runs (161 atoms): 2,574 to 8,389 s each on 4 vCPUs (AMD EPYC, Intel Xeon).", "r²SCAN relaxation, 128 runs (161 atoms): 114 to 1,259 s each on 16 vCPUs (AMD EPYC, Intel Xeon).", "HSE06 single point, 4 runs (161 atoms): 429 to 962 s each on 16 vCPUs (AMD EPYC, Intel Xeon)."]}